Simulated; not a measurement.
{"formula": "MgSb2", "space_group": "Immm", "property": "relaxed structure and formation energy", "method": {"name": "r²SCAN+rVV10", "program": "dft", "known_error": "On compounds with a large volume per atom in our tests, it missed measured formation enthalpies by 0.06 eV per atom and volumes by 1.7% on average. Its competing phases and elements may have used one too. Put on one zero, their energies agreed within 0.13 meV per atom in nine of ten, but about one magnetic run in fifty ended in another state."}, "notes": ["The values with spin–orbit coupling rest on a further run, with no atom moved. All the others leave it out.", "The hull is built from a list of measured and predicted phases of these elements, in the same method. Most of those were relaxed by a learned potential and then loosely by DFT, which in a few left the potential's cell as it was.", "The states at the Fermi level are averaged over about 0.1 eV.", "A label such as Sb1 counts that element's sites, in the structure's order.", "The formation energy is relative to hcp Mg and rhombohedral Sb."], "values": {"formation_energy_eV_per_atom": -0.134, "energy_above_hull_meV_per_atom": 140, "cohesive_energy_eV_per_atom": 2.6, "band_gap_eV": 0.0, "states_at_fermi_level_per_eV_per_atom": 0.37, "unenhanced_sommerfeld_coefficient_mJ_per_K2_per_mol_of_atoms": 0.87, "density_g_per_cm3": 5.73, "volume_Å3_per_atom": 25.86, "magnetic_order": "none", "formation_energy_with_spin_orbit_eV_per_atom": -0.134, "band_gap_with_spin_orbit_eV": 0.0, "states_at_fermi_level_with_spin_orbit_per_eV_per_atom": 0.37, "dimensions_of_bonding": 3, "is_polar": false, "nearest_neighbours_Å": {"Mg–Sb": 2.98, "Sb–Sb": 2.98}, "neighbours": {"Mg": "7 Sb at 2.98 to 3.21 Å and 1 Mg at 3.33 Å", "Sb1": "6 Sb (2 at 2.98 and 4 at 3.14 Å) and 2 Mg at 3.21 Å", "Sb2": "4 Sb (2 at 2.98 and 2 at 3.21 Å) and 4 Mg at 3.15 Å", "Sb3": "4 Mg (2 at 2.98 and 2 at 3.09 Å) and 4 Sb (2 at 3.14, 1 at 3.21 and 1 at 3.31 Å)"}, "lowest_mixture_of_other_formulas": [{"formula": "Mg3Sb2", "space_group": "Ia-3", "share_of_atoms": 0.556, "formation_energy_eV_per_atom": -0.492, "structure_is_from": "the Materials Project"}, {"formula": "Sb", "share_of_atoms": 0.444}], "energy_above_that_mixture_meV_per_atom": 140}, "structure": {"cell": {"a": 5.345, "b": 5.959, "c": 9.741}, "sites": [["Mg", "4i", 0, 0, 0.3291], ["Sb", "2a", 0, 0, 0], ["Sb", "2d", 0.5, 0, 0.5], ["Sb", "4j", 0.5, 0, 0.1701]], "relaxed_in": "r²SCAN+rVV10", "before_relaxation": {"source": "a calculated one from the Alexandria database", "space_group": "C2/m", "cell": {"a": 11.423, "b": 5.463, "c": 6.002, "beta": 121.29}, "sites": [["Mg", "4i", 0.3306, 0, 0.3253], ["Sb", "2a", 0, 0, 0], ["Sb", "2c", 0, 0, 0.5], ["Sb", "4i", 0.3318, 0, 0.8271]]}}, "notes_on_the_results": {"notes": ["DFT reaches this structure both by itself and after a learned potential has taken the relaxation's first steps. No distortion of lower symmetry was looked for, except any that an order of spins or orbitals brings, so the crystal may be unstable against one.", "The crystal's relaxation began in space group C2/m with 6 atoms in the primitive cell, and ended within 0.03 Å of the higher symmetry of space group Immm.", "Another structure of this formula, one built by analogy with a form of BaSb₂, in space group P2_1/m, lies 14 meV per atom below the crystal. That structure has a formation energy of −0.148 eV per atom and 27.1 Å³ per atom, and is listed with 18 atoms in its primitive cell. On its own mesh of k-points, that structure's gap is zero in r²SCAN+rVV10.", "The Mg₃Sb₂ in the mixture lies 7 meV per atom below its usual form, which is in space group P-3m1 (COD 1539534).", "No moments survive from a start with parallel spins."]}, "run_times": {"relaxation_and_ground_state": ["The learned potential PET-MAD, first guess at the structure, which DFT may not use (6 atoms): 21 s on 4 vCPUs (Intel Xeon).", "r²SCAN+rVV10 single point, 5 runs (6 atoms): from 3 s (240 k-points, light settings) to 18 s (576 k-points) on 4 vCPUs, summing to 57 s.", "r²SCAN+rVV10 relaxation, 2 runs (6 atoms): 7 s (120 k-points, 4 steps) and 21 s (240 k-points, 8 steps) on 4 vCPUs (Intel Xeon 6975P-C).", "r²SCAN+rVV10 relaxation (6 atoms, 576 k-points, 4 steps): 8 s on 16 vCPUs (Intel Xeon).", "r²SCAN+rVV10 single point with band energies (6 atoms, 300 k-points, bands at 231 k-points): 7 s on 16 vCPUs (AMD EPYC).", "r²SCAN+rVV10 single point with density of states (6 atoms, 135 k-points, 1,080-point k-mesh for the density of states): 9 s on 4 vCPUs (Intel Xeon 6975P-C).", "r²SCAN+rVV10+SOC single point with density of states (6 atoms, 135 k-points, 1,080-point k-mesh for the density of states): 13 s on 16 vCPUs (Intel Xeon).", "Together these used 15 vCPU-minutes."]}}